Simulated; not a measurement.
{"formula": "TaF5", "space_group": "C2/c", "property": "electric field gradients and quadrupole couplings", "method": {"name": "r²SCAN+rVV10", "program": "dft", "known_error": "In our tests on 74 crystals, 83 quadrupole couplings of various elements lay typically 10% from the measured ones, and within 25% four times in five, though small ones can be far off."}, "notes": ["The gradients are for atoms at rest. Vzz is the tensor's principal value of largest size. A coupling is the size of eQVzz/h, for the isotope's tabulated quadrupole moment Q (Stone, IAEA, INDC(NDS)-0833, 2021). A site's number counts its element's sites in the structure's order.", "Spin–orbit coupling is left out, which can move the gradients at and beside Ta. In our tests it moved some heavy elements' by next to nothing, and Bi's in Bi₂Se₃ by over half.", "The remaining notes are on the crystal's structure and ground state.", "The gap of a halide in r²SCAN+rVV10 is typically 25 to 35% too narrow, by our tests.", "With spin–orbit coupling a gap in r²SCAN+rVV10 is usually too narrow, so it needn't be nearer the real one than the gap without."], "caution": "The crystal's structure or ground state is in some doubt; see the notes after the results.", "values": {"sites": {"Ta": {"Vzz_1e21_V_per_m2": 66.6, "asymmetry": 0.03, "Vzz_axis": "towards a neighbouring F", "isotope": "181Ta", "quadrupole_coupling_size_MHz": 5104, "highest_NQR_line_MHz": 1094}, "F1": {"Vzz_1e21_V_per_m2": 11.4, "asymmetry": 0.23}, "F2": {"Vzz_1e21_V_per_m2": -3.81, "asymmetry": 0.08}, "F3": {"Vzz_1e21_V_per_m2": -3.77, "asymmetry": 0.17}}}, "structure": {"cell": {"a": 9.442, "b": 4.904, "c": 7.615, "beta": 114.48}, "sites": [["Ta", "4a", 0, 0, 0], ["F", "4e", 0, 0.1404, 0.25], ["F", "8f", 0.0932, 0.3172, 0.962], ["F", "8f", 0.1956, 0.1541, 0.6389]], "relaxed_in": "r²SCAN+rVV10", "starting_structure": "a calculated one from the Materials Project"}, "ground_state": {"method": "r²SCAN+rVV10", "program": "dft", "energy_above_hull_meV_per_atom": 78, "magnetic_order": "none"}, "notes_on_the_results": {"notes": ["Among the atoms of Ta, Vzz lies along 2 different directions.", "By Löwdin's projections, Ta's d orbitals hold 2.51 electrons, and dxy + dx²−y² − (dxz + dyz)/2 − dz² is +0.17, with z along the axis of Vzz. These counts move charge from anions to cations, so they compare only between sites with like neighbours, and to about 0.03 electron. A positive imbalance makes Vzz more positive, but uneven p orbitals, which aren't counted, often outweigh it.", "The remaining notes are on the crystal's structure and ground state.", "The crystal's relaxation moved far from the starting structure.", "The crystal lies 78 meV per atom above another structure of this formula, a measured one (COD 1528377) in space group C2/m."]}, "run_times": {"this_property": ["r²SCAN+rVV10 single point with electric field gradients (12 atoms, 240 k-points): 10 s on 16 vCPUs (Intel Xeon).", "r²SCAN+rVV10 single point (12 atoms, 240 k-points): 5 s on 16 vCPUs (AMD EPYC).", "Together these used 4.0 vCPU-minutes."]}}